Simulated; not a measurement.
{"formula": "MnPdCu6", "space_group": "P-6m2", "property": "relaxed structure and formation energy", "method": {"name": "r²SCAN", "program": "dft", "known_error": "On magnetic metals in our tests, it missed measured formation enthalpies by 0.08 eV per atom and volumes by 2% on average. Its competing phases and elements may have used any of our builds. Put on one zero, their energies agreed within 0.13 meV per atom in nine of ten, but about one magnetic run in fifty ended in another state."}, "notes": ["A learned potential took the relaxation's first steps, and DFT finished it. No distortion of lower symmetry was looked for, except any that an order of spins or orbitals brings, so the crystal may be unstable against one.", "The hull is built from a list of measured and predicted phases of these elements, in the same method. Most of those were relaxed by a learned potential and then loosely by DFT, which in a few left the potential's cell as it was.", "In our tests the cohesive energies of 22 transition metals missed by 0.4 eV per atom on average, and a compound carries its elements' errors in proportion.", "The states at the Fermi level are averaged over about 0.1 eV.", "A label such as Cu1 counts that element's sites, in the structure's order.", "The formation energy is relative to antiferromagnetic δ-Mn (lower in r²SCAN than its usual form), fcc Pd (ferromagnetic in r²SCAN, unlike the real metal; the moments lower that metal by about 10 meV per Pd atom) and fcc Cu.", "Our list of phases has no other structure of this formula, so none was compared.", "r²SCAN can give a metal moments that are too large, or that the real one lacks, and can choose the wrong order."], "caution": "Some of these results are doubtful; see the notes after them.", "values": {"formation_energy_eV_per_atom": -0.039, "energy_above_hull_meV_per_atom": 97, "cohesive_energy_eV_per_atom": 3.88, "band_gap_eV": 0.0, "states_at_fermi_level_per_eV_per_atom": 0.36, "unenhanced_sommerfeld_coefficient_mJ_per_K2_per_mol_of_atoms": 0.85, "density_g_per_cm3": 9.1, "volume_Å3_per_atom": 12.38, "magnetic_order": "ferromagnetic", "kind_of_order_is_decided_in_this_method": false, "net_moment_μB_per_formula_unit": 4.35, "dimensions_of_bonding": 3, "is_polar": false, "nearest_neighbours_Å": {"Cu–Cu": 2.55, "Mn–Cu": 2.6, "Pd–Cu": 2.6}, "neighbours": {"Mn": "12 Cu (6 at 2.60 and 6 at 2.61 Å) [anticuboctahedron]", "Pd": "12 Cu (6 at 2.60 and 6 at 2.61 Å) [anticuboctahedron]", "Cu1": "8 Cu (2 at 2.55, 4 at 2.57 and 2 at 2.66 Å), 2 Mn at 2.60 Å and 2 Pd at 2.61 Å [anticuboctahedron]", "Cu2": "8 Cu (2 at 2.55, 4 at 2.57 and 2 at 2.65 Å), 2 Pd at 2.60 Å and 2 Mn at 2.61 Å [anticuboctahedron]"}, "shortest_distances_of_other_pairs_Å": {"Mn–Pd": 3.67}, "lowest_mixture_of_other_formulas": [{"formula": "Cu", "share_of_atoms": 0.75}, {"formula": "MnPd", "space_group": "P4/mmm", "share_of_atoms": 0.25, "formation_energy_eV_per_atom": -0.544, "structure_is_from": "the Materials Project"}], "energy_above_that_mixture_meV_per_atom": 97}, "structure": {"cell": {"a": 5.209, "c": 4.216}, "sites": [["Mn", "1a", 0, 0, 0], ["Pd", "1d", "1/3", "2/3", 0.5], ["Cu", "3j", 0.5035, 0.4965, 0], ["Cu", "3k", 0.8301, 0.1699, 0.5]], "relaxed_in": "r²SCAN", "before_relaxation": {"source": "a calculated one from the Alexandria database", "space_group": "P-6m2", "cell": {"a": 5.269, "c": 4.25}, "sites": [["Mn", "1a", 0, 0, 0], ["Pd", "1d", "1/3", "2/3", 0.5], ["Cu", "3j", 0.5033, 0.4967, 0], ["Cu", "3k", 0.8313, 0.1687, 0.5]]}}, "notes_on_the_results": {"notes": ["The magnetic order is undecided, since the lowest states are too close to rank with confidence.", "A non-collinear magnetic order, of which none was calculated, is likely to be lower."]}, "run_times": {"relaxation_and_ground_state": ["The learned potential PET-OMat, first guess at the structure, which DFT may not use (8 atoms): 15 s on 4 vCPUs (AMD EPYC).", "r²SCAN single point, 5 runs (spin-polarised): from 17 s (8 atoms, 150 k-points) to 60 s (8 atoms, 1,200 k-points) on 4 vCPUs (Intel Xeon), summing to 3.0 min.", "r²SCAN single point, 3 runs (16 atoms, spin-polarised): from 36 s (320 k-points, light settings) to 66 s (600 k-points) on 16 vCPUs (Intel Xeon), summing to 2.3 min.", "r²SCAN relaxation (8 atoms, 441 k-points, spin-polarised, 6 steps): 8 s on 16 vCPUs (AMD EPYC).", "r²SCAN single point (16 atoms, 448 k-points, spin-polarised): 4.2 min on 16 vCPUs (Intel Xeon).", "r²SCAN single point with band energies (8 atoms, 1,200 k-points, bands at 209 k-points, spin-polarised): 28 s on 16 vCPUs (Intel Xeon).", "Together these used 2.1 vCPU-hours."]}}